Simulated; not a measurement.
{"title": "The residual resistivity of Re2Al (C11b) with Al on sites of Re, 6.2 for each 100 of all its sites, which is 9% of its Re sites", "composition, at.%": {"Al": 39.5, "Re": 60.5}, "the perfect crystal": "Re2Al (C11b), I4/mmm (139)", "series": ["The residual resistivity of Re2Al (C11b) with Al on sites of Re", "The residual resistivity of Re2Al (C11b) with defects, about 6 for each 100 of all the crystal's sites", "The residual resistivity of aluminides with Al on sites of the other element, about 6 for each 100 of all the crystal's sites"], "method": "The Kubo–Greenwood formula, summed by our own script on the levels and velocities of plane-wave PAW DFT in VASP 6.6.1, in r²SCAN, PBEsol and LDA, all on structures that PBEsol relaxed at 400 eV on 2×2×2 k-points. Each method has one self-consistent run on each cell, on 8 other inequivalent k-points, at 400 eV, with a Gaussian smearing of 0.1 eV and the PBE PAW datasets Al and Re. The runs have no spin, and no moments were tried. A periodic cell conducts perfectly by itself, so each one's conductivity, as a mean over directions, was summed with an added scattering rate η of 0.1 to 0.5 eV (a Lorentzian's half width), and fitted to 1/(ρ + aη) + cη. The result is the cells' mean ρ, and the extrapolation is our own. The atoms are at rest, so it leaves out phonons, as well as grain boundaries, surfaces, spin–orbit coupling and localisation beyond the cell.", "structures found by": "Three supercells of different shapes each had 70 Al and 140 Re sites. In each, 13 random Re atoms were replaced by Al. Each cell was shaken and relaxed on the learned potential PET-MAD, and PBEsol then relaxed its atoms and its cell. The disorder is frozen in, and wasn't annealed. We didn't calculate whether the crystal would hold so much, or would hold it in this form, so a real film may instead have other defects, clusters or a second phase.", "our tests": "We compared about 680 of our results with about 3 defects for each 100 sites, in PBEsol, with the dilute limit by another method and program, which they needn't match exactly. In hosts with ample carriers, about 530 defects with no spin gave a median of 0.99 times that limit, with four fifths between 0.78 and 1.22 times, and all between 0.3 and 2.5. Another 70 weak scatterers, whose limit is under 5 µΩ·cm, gave 0.8 to 2.3 times, and 34 that were run with spin 0.2 to 1.9. In semimetals and other hosts with few carriers, 46 gave 0.1 to 3.3 times. That leaves out the cases that we call unresolved and ten whose guests lay in another place, and no larger amount was compared. The functionals share these errors, so their spread is no bound on them.", "lab check": "This method narrowly passed its lab check on crystals. r²SCAN (or PBEsol, for three with moments) was off by a factor of 1.32 on average, where our limit for passing is 1.35, against the measured residual resistivities of 21 crystals with 2 to 26% of vacancies or solutes. It gave 0.6 to 1.3 times the measured value, but 3.5 times for one nitride whose perfect crystal is unstable. It put in the right order all ten pairs that differ only in amount, and whose measured values differ by over 20%. None had interstitials or exchanged atoms, and none was of NiAl, TiN, Ru, Mo, Rh or Ir.", "results": {"r²SCAN": {"the residual resistivity, in µΩ·cm": 180, "the same from each cell alone, µΩ·cm": [169, 174, 195], "the same from η of 0.2 to 0.6 eV, µΩ·cm": 182, "the same for the perfect crystal, which should give zero, µΩ·cm": 0.4, "states at the Fermi level, per eV and atom": 0.44, "the perfect crystal's states there": 0.45}, "PBEsol": {"the residual resistivity, in µΩ·cm": 175, "the same from each cell alone, µΩ·cm": [168, 169, 187], "the same from η of 0.2 to 0.6 eV, µΩ·cm": 177, "the same for the perfect crystal, which should give zero, µΩ·cm": 0.4, "states at the Fermi level, per eV and atom": 0.47, "the perfect crystal's states there": 0.46}, "LDA": {"the residual resistivity, in µΩ·cm": 172, "the same from each cell alone, µΩ·cm": [165, 166, 183], "the same from η of 0.2 to 0.6 eV, µΩ·cm": 174, "the same for the perfect crystal, which should give zero, µΩ·cm": 0.4, "states at the Fermi level, per eV and atom": 0.48, "the perfect crystal's states there": 0.46}}, "the methods' range, as % of their mean": 5, "the resistivity over the number of defects for each 100 of all the sites, µΩ·cm": {"r²SCAN": 29, "PBEsol": 28, "LDA": 28}, "the relaxed cells, in PBEsol": {"density, g/cm³": 14.4, "the perfect crystal's density, g/cm³": 15.7, "swelling over the perfect crystal with as many sites, % by volume (unsure by 0.5 points or more)": 0.5, "the largest principal strain of any cell against the perfect crystal, at equal volumes, % (unsure by up to 2 points)": 2.2, "rms move of the atoms from their sites, Å": 0.07, "shortest and typical distance from an atom of the first element to the nearest of the second, Å": {"Al–Al": [2.6, 2.73], "Al–Re": [2.56, 2.61], "Re–Re": [2.52, 2.6]}}, "the first cell": {"vectors, Å": [[-0.004, 9.018, -9.42], [14.989, -0.001, 0.006], [-0.003, -12.034, -9.429]], "atoms, Å": [["Al", 14.92, -8.96, -9.38], ["Al", 0.03, -0.04, -12.53], ["Al", 3.03, -8.94, -9.39], ["Al", 6.01, -8.99, -9.4], ["Al", 5.99, -0.08, -12.58], ["Al", 9.0, -9.01, -9.39], ["Al", 12.0, -9.01, -9.4], ["Al", 14.97, -6.0, -9.32], ["Al", 0.0, -6.04, -6.34], ["Al", 1.51, -4.56, -14.17], ["Al", 3.0, -6.0, -9.35], ["Al", 4.49, -4.56, -14.17], ["Al", 5.99, -6.0, -9.37], ["Al", 7.48, -4.57, -14.2], ["Al", 9.0, -6.0, -9.37], ["Al", 10.43, -4.61, -14.17], ["Al", 11.99, -5.99, -9.37], ["Al", 13.54, -4.6, -14.17], ["Al", 14.97, -3.03, -9.38], ["Al", 1.54, -1.61, -14.15], ["Al", 1.51, -4.51, -4.72], ["Al", 3.0, -3.02, -9.39], ["Al", 3.01, -2.97, -3.08], ["Al", 4.45, -1.61, -14.16], ["Al", 4.5, -4.59, -4.71], ["Al", 5.98, -3.04, -9.39], ["Al", 6.0, -2.99, -3.2], ["Al", 7.52, -1.59, -14.15], ["Al", 7.54, -4.59, -4.71], ["Al", 8.98, -3.04, -9.4], ["Al", 10.43, -1.49, -14.11], ["Al", 10.41, -4.56, -4.68], ["Al", 12.02, -3.04, -9.44], ["Al", 11.97, -2.99, -3.08], ["Al", 13.5, -1.55, -14.09], ["Al", 13.47, -4.51, -4.7], ["Al", 14.98, -0.05, -9.47], ["Al", 1.55, 1.44, -14.16], ["Al", 1.48, -1.39, -4.71], ["Al", 2.98, -0.04, -9.43], ["Al", 4.47, 1.49, -14.15], ["Al", 4.5, -1.35, -4.73], ["Al", 5.91, -0.12, -9.4], ["Al", 7.56, 1.5, -14.13], ["Al", 7.46, 1.46, -10.95], ["Al", 7.54, -1.38, -4.74], ["Al", 7.48, -1.45, -1.62], ["Al", 7.49, -4.49, -17.15], ["Al", 9.01, -0.13, -9.4], ["Al", 10.45, 1.47, -14.05], ["Al", 10.49, 1.5, -11.05], ["Al", 10.4, -1.42, -4.72], ["Al", 12.05, -0.08, -9.44], ["Al", 11.96, 0.08, -3.06], ["Al", 13.4, 1.46, -14.12], ["Al", 13.54, -1.44, -4.7], ["Al", 0.0, 3.01, -9.47], ["Al", 14.92, 8.98, -9.42], ["Al", 1.51, 1.57, -4.68], ["Al", 1.48, -10.47, -11.01], ["Al", 2.99, 2.99, -9.48], ["Al", 3.03, 8.98, -9.43], ["Al", 4.49, 1.56, -4.72], ["Al", 5.93, 3.06, -9.45], ["Al", 5.96, -11.96, -9.41], ["Al", 7.5, 1.57, -4.75], ["Al", 9.0, 3.08, -9.44], ["Al", 9.06, -11.96, -9.42], ["Al", 10.43, 1.58, -4.73], ["Al", 12.06, 3.02, -9.46], ["Al", 12.0, 0.01, -0.05], ["Al", 11.98, -3.1, -12.53], ["Al", 13.52, 1.59, -4.73], ["Al", 14.97, 6.02, -9.47], ["Al", 1.51, 4.5, -4.74], ["Al", 2.99, 6.01, -9.52], ["Al", 4.5, 4.51, -4.75], ["Al", 5.89, 5.96, -9.45], ["Al", 7.49, 4.51, -4.76], ["Al", 9.07, 6.01, -9.43], ["Al", 10.47, 4.5, -4.75], ["Al", 12.02, 6.04, -9.5], ["Al", 13.5, 4.5, -4.73], ["Re", 14.98, -0.07, -15.66], ["Re", 3.0, -0.06, -15.69], ["Re", 2.98, -0.07, -12.49], ["Re", 5.98, -0.03, -15.64], ["Re", 8.99, -0.02, -15.7], ["Re", 8.94, -0.09, -12.47], ["Re", 11.97, -0.05, -15.64], ["Re", 11.98, -0.04, -12.44], ["Re", 0.01, 2.99, -12.68], ["Re", 1.53, -4.56, -10.99], ["Re", 1.51, -4.46, -7.76], ["Re", 3.0, -6.02, -6.31], ["Re", 2.99, 2.93, -12.6], ["Re", 4.48, -4.54, -10.98], ["Re", 4.51, -4.48, -7.76], ["Re", 6.01, -6.03, -6.26], ["Re", 5.98, 2.94, -12.49], ["Re", 7.49, -4.57, -11.0], ["Re", 7.48, -4.49, -7.78], ["Re", 8.99, -6.03, -6.3], ["Re", 8.93, 2.98, -12.49], ["Re", 10.46, -4.55, -11.01], ["Re", 10.49, -4.47, -7.78], ["Re", 11.95, -6.01, -6.28], ["Re", 11.99, 3.01, -12.54], ["Re", 13.51, -4.57, -11.02], ["Re", 13.46, -4.46, -7.73], ["Re", 0.0, -2.95, -6.26], ["Re", 0.03, -3.03, -3.12], ["Re", 1.52, -1.59, -11.03], ["Re", 1.5, -1.5, -7.8], ["Re", 1.49, 4.47, -11.09], ["Re", 1.5, 4.51, -7.89], ["Re", 3.02, -2.97, -6.15], ["Re", 4.5, -1.58, -11.04], ["Re", 4.48, -1.53, -7.79], ["Re", 4.48, 4.48, -11.1], ["Re", 4.46, 4.5, -7.88], ["Re", 5.99, -2.99, -6.16], ["Re", 7.48, -1.58, -11.02], ["Re", 7.48, -1.52, -7.82], ["Re", 7.49, 4.61, -11.04], ["Re", 7.48, 4.51, -7.88], ["Re", 8.98, -2.99, -6.25], ["Re", 8.95, -2.99, -3.12], ["Re", 10.47, -1.59, -11.05], ["Re", 10.52, -1.53, -7.83], ["Re", 10.49, 4.51, -11.05], ["Re", 10.54, 4.5, -7.9], ["Re", 11.96, -2.96, -6.14], ["Re", 13.5, -1.57, -11.06], ["Re", 13.47, -1.5, -7.79], ["Re", 13.51, 4.48, -11.07], ["Re", 13.49, 4.51, -7.87], ["Re", 14.98, 0.05, -6.29], ["Re", 0.01, 0.04, -3.12], ["Re", 1.49, 1.51, -11.05], ["Re", 1.49, 1.49, -7.88], ["Re", 1.5, -1.47, -1.64], ["Re", 1.48, 7.51, -7.88], ["Re", 2.99, 0.04, -6.29], ["Re", 3.02, 0.07, -3.07], ["Re", 4.51, 1.47, -11.06], ["Re", 4.49, 1.49, -7.89], ["Re", 4.59, -1.43, -1.63], ["Re", 4.5, -4.53, -17.26], ["Re", 6.01, 0.04, -6.32], ["Re", 6.0, 0.11, -3.13], ["Re", 7.5, 1.49, -7.97], ["Re", 9.0, 0.04, -6.34], ["Re", 8.96, 0.08, -3.11], ["Re", 10.5, 1.49, -7.95], ["Re", 10.42, -1.46, -1.62], ["Re", 10.53, -4.51, -17.24], ["Re", 11.98, 0.02, -6.23], ["Re", 13.53, 1.5, -11.08], ["Re", 13.48, 1.48, -7.88], ["Re", 13.51, -1.47, -1.64], ["Re", 13.47, -4.52, -17.25], ["Re", 0.0, 3.01, -6.35], ["Re", 14.98, -8.97, -12.53], ["Re", 0.0, -3.02, -15.72], ["Re", 0.04, -3.09, -12.49], ["Re", 1.48, -1.52, -17.34], ["Re", 2.99, 3.0, -6.35], ["Re", 3.02, -8.97, -12.51], ["Re", 2.97, -3.03, -15.77], ["Re", 3.01, -3.08, -12.57], ["Re", 4.53, -10.45, -11.02], ["Re", 4.48, -1.49, -17.28], ["Re", 5.99, 2.99, -6.36], ["Re", 6.0, -8.97, -12.55], ["Re", 5.96, -3.0, -15.72], ["Re", 5.99, -3.1, -12.53], ["Re", 7.49, -10.46, -11.01], ["Re", 7.49, -1.51, -17.23], ["Re", 9.0, 2.99, -6.39], ["Re", 8.98, -8.97, -12.56], ["Re", 9.03, -3.0, -15.7], ["Re", 8.95, -3.09, -12.54], ["Re", 10.46, -10.46, -11.01], ["Re", 10.52, -1.51, -17.24], ["Re", 11.98, 2.99, -6.32], ["Re", 11.97, -8.97, -12.51], ["Re", 11.99, -3.03, -15.62], ["Re", 13.5, -10.48, -11.05], ["Re", 13.47, -1.53, -17.24], ["Re", 0.01, 5.99, -6.34], ["Re", 0.01, -6.03, -12.56], ["Re", 1.49, -7.47, -11.01], ["Re", 1.51, -7.55, -7.8], ["Re", 2.98, 5.99, -6.35], ["Re", 3.01, -6.03, -12.56], ["Re", 4.51, -7.48, -10.97], ["Re", 4.51, -7.53, -7.78], ["Re", 5.97, 5.97, -6.34], ["Re", 5.99, -6.04, -12.55], ["Re", 7.5, -7.5, -10.98], ["Re", 7.48, -7.53, -7.8], ["Re", 9.01, 5.97, -6.36], ["Re", 8.97, -6.04, -12.57], ["Re", 10.47, -7.5, -10.99], ["Re", 10.5, -7.54, -7.8], ["Re", 12.0, 5.98, -6.31], ["Re", 11.98, -6.05, -12.53], ["Re", 13.49, -7.49, -10.98], ["Re", 13.45, -7.54, -7.76]]}, "run_times": ["relaxations with the learned potential PET-MAD, and not DFT, 4 runs (210 atoms): 29 to 38 s each on 4 vCPUs (AMD EPYC).", "PBEsol relaxation, in VASP, 4 runs (210 atoms): 1,057 to 4,500 s each on 32 vCPUs (AMD EPYC, Intel Xeon).", "r²SCAN single point with optical matrix elements, in VASP, 6 runs (210 atoms): 2,362 to 4,547 s each on 32 vCPUs (AMD EPYC, Intel Xeon).", "PBEsol single point with optical matrix elements, in VASP, 6 runs (210 atoms): 1,953 to 3,545 s each on 32 vCPUs (AMD EPYC, Intel Xeon).", "LDA single point with optical matrix elements, in VASP, 6 runs (210 atoms): 2,011 to 3,943 s each on 32 vCPUs (AMD EPYC, Intel Xeon)."]}